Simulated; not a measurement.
{"formula": "Na2C2O4", "space_group": "P2_1/c", "property": "electric field gradients and quadrupole couplings", "method": {"name": "r²SCAN", "program": "dft", "known_error": "In our tests on 74 crystals, 83 quadrupole couplings of various elements lay typically 10% from the measured ones, and within 25% four times in five, though small ones can be far off."}, "notes": ["The gradients are for atoms at rest. Vzz is the tensor's principal value of largest size. A coupling is the size of eQVzz/h, for the isotope's tabulated quadrupole moment Q (Stone, IAEA, INDC(NDS)-0833, 2021). A site's number counts its element's sites in the structure's order.", "The remaining notes are on the crystal's structure and ground state.", "The gap in r²SCAN is typically 20 to 30% too narrow, by our tests."], "caution": "Some of these results are doubtful; see the notes after them.", "structure": {"cell": {"a": 3.435, "b": 5.245, "c": 10.347, "beta": 92.44}, "sites": [["Na", "4e", 0.2005, 0.0565, 0.1439], ["C", "4e", 0.3851, 0.0429, 0.4361], ["O", "4e", 0.2752, 0.2292, 0.9301], ["O", "4e", 0.3276, 0.6224, 0.8496]], "relaxed_in": "r²SCAN", "starting_structure": "a measured one from the Crystallography Open Database"}, "values": {"sites": {"Na": {"Vzz_1e21_V_per_m2": 0.98, "asymmetry": 0.83, "Vzz_axis": "towards a neighbouring O", "isotope": "23Na", "quadrupole_coupling_size_MHz": 2.47, "highest_NQR_line_MHz": 1.37}, "C": {"Vzz_1e21_V_per_m2": 3.93, "asymmetry": 0.22}, "O1": {"Vzz_1e21_V_per_m2": -13.8, "asymmetry": 0.4, "isotope": "17O", "quadrupole_coupling_size_MHz": 8.54, "highest_NQR_line_MHz": 2.49}, "O2": {"Vzz_1e21_V_per_m2": -13.7, "asymmetry": 0.43, "isotope": "17O", "quadrupole_coupling_size_MHz": 8.45, "highest_NQR_line_MHz": 2.45}}}, "ground_state": {"method": "r²SCAN", "program": "dft", "energy_above_hull_meV_per_atom": 22, "magnetic_order": "none"}, "notes_on_the_results": {"notes": ["Where the asymmetry is near 1, Vzz's sign and axis say little.", "The remaining notes are on the crystal's structure and ground state.", "Learned potentials relaxed some other structures of this formula and put them higher, and DFT didn't calculate them, so one may still be lower."]}, "run_times": {"this_property": ["r²SCAN single point with electric field gradients (16 atoms, 216 k-points): 6 s on 16 vCPUs (AMD EPYC)."]}}